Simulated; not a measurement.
{"conductor": "Ag (fcc)", "boundary": "Σ5 (210)[001] symmetric tilt boundary", "disorientation_deg": 36.9, "series": ["The resistance of grain boundaries in Ag (fcc): symmetric tilt about [001]", "The resistance of grain boundaries in Ag (fcc): symmetric tilt about [11-2]", "The resistance of grain boundaries in Ag (fcc): the misorientation of the (310) twin, on other planes through [001]", "The resistance of the Σ5 (210)[001] symmetric tilt boundary in cubic conductors"], "method": "Landauer transmission at zero bias between two semi-infinite perfect crystals, from plane-wave PAW DFT in our DFT code, in r²SCAN, PBEsol and LAK (the meta-GGA of Lebeda, Aschebrock and Kümmel), all on one structure. The junction's potential comes from a slab of 214 atoms, with about 15 Å or more of each crystal, k-points that span 38 Å or more, a Gaussian smearing of 0.1 eV and no search for lower electronic states. Each crystal's potential comes from a bulk run of its own. The plane waves fade out smoothly around 420 eV in r²SCAN, 330 eV in PBEsol and 570 eV in LAK. The conductance per area, G, is averaged over the electrons' energies at 300 K, with the atoms at rest, and is summed over 971 inequivalent k-points in r²SCAN, which the program refined. With G₁ and G₂ the perfect crystals' ballistic conductances, the specific resistance is 1/G − (1/G₁ + 1/G₂)/2, a formula that takes the arriving electrons' directions to be randomised. 1 fΩ m² is 10⁻¹⁵ Ω m². In r²SCAN, PBEsol and LAK we left out the program's second self-consistent run, at 300 K and on refined k-points.", "structure_found_by": "The clean boundary is flat, ordered and at 0 K. 2,314 trials on interatomic potentials, ranked by the learned potential PET-MAD, proposed its forms. r²SCAN relaxed the best in a periodic bicrystal, whose boundaries are about 14 Å apart, and this is the lowest that ended soundly, or the simplest that ties with it. It was then set between two perfect crystals at r²SCAN's lattice, which were held at the offset of that bicrystal's grains, and r²SCAN relaxed the 20 Å between them again, in a slab with about 7 Å or more of each.", "tests": "On 15 ordered grain boundaries in 11 conductors, 25 Å of each crystal in the slab changed the resistance by at most 0.5%. Relaxing a region about 10 Å thicker around each of those boundaries changed its resistance by at most 2%. As a second code, SIESTA with TBtrans repeated 200 of our smaller ordered boundaries in PBEsol, on the same structures and by the same formula. Of those, 95 had a guest, and 183 were drawn at random. It gave no result on 2 more. Our DFT code's whole resistance differed from SIESTA's by a median 1.3%, and by at most 20%.", "lab_check": "This method missed its lab check. As a share of what measured polycrystals show for each boundary crossed, which is itself uncertain by up to twofold, the median resistance of clean coincidence boundaries was about 90% in Al, 20% in Cu and 20% in Ni. Against less certain measurements it was about 50% in Au and 80% in Mo. Aluminium's coherent twin resisted 9 times as much as in its one measurement, in each of two programs. Earlier studies by this method missed too, as real boundaries in bulk metals resisted more than the calculated ones.", "results": {"r²SCAN": {"specific_resistance_fOhm_m2": 0.189, "conductance_per_fOhm_m2": 0.7626, "perfect_crystal's_ballistic_conductance_per_fOhm_m2": 0.891, "percent_of_channels_reflected": 14.4, "program's_estimate_of_the_k_sum's_error_in_the_conductance_percent": 0.3}, "PBEsol": {"specific_resistance_fOhm_m2": 0.208, "conductance_per_fOhm_m2": 0.7501, "perfect_crystal's_ballistic_conductance_per_fOhm_m2": 0.889, "percent_of_channels_reflected": 15.6, "program's_estimate_of_the_k_sum's_error_in_the_conductance_percent": 0.3}, "LAK": {"specific_resistance_fOhm_m2": 0.18, "conductance_per_fOhm_m2": 0.7677, "perfect_crystal's_ballistic_conductance_per_fOhm_m2": 0.891, "percent_of_channels_reflected": 13.8, "program's_estimate_of_the_k_sum's_error_in_the_conductance_percent": 0.3}}, "range_across_methods_as_percent_of_their_mean": 14.5, "resistivity_that_one_such_boundary_across_a_line_every_10_nm_would_add_uOhm_cm": {"r²SCAN": 1.89, "PBEsol": 2.08, "LAK": 1.8}, "copper_calculated_likewise": {"boundary": "Σ5 (210)[001] symmetric tilt boundary", "specific_resistance_fOhm_m2": {"r²SCAN": 0.142, "PBEsol": 0.14, "LAK": 0.146}, "this_boundary's_over_that": {"r²SCAN": 1.3, "PBEsol": 1.5, "LAK": 1.2}}, "the_boundary": {"about": "In r²SCAN, for the clean boundary in the periodic bicrystal. A bond joins atoms within 3.5 Å. An atom is disturbed if its neighbours lie, as a root mean square, over a tenth of the shortest bond from their places in either grain.", "lattice_constants_A": [4.105, 4.105, 4.105], "energy_J_m2": 0.581, "excess_volume_A3_per_A2": 0.32, "repeat's_area_A2": 75.4, "the_boundary's_plane_is": "a glide plane", "disturbed_atoms_per_nm2": 31.8, "net_bonds_missing_per_nm2": 13.3, "shortest_distances_A": {"bicrystal": {"Ag–Ag": 2.69}, "bulk": {"Ag–Ag": 2.9}}}, "its_electrons": {"method": "r²SCAN", "percent_reflected_at_0.15_eV_below_the_Fermi_level_at_it_and_0.15_eV_above": [13, 14, 16], "least_and_most_Bader_charge_e": {"between_the_crystals": {"Ag": [-0.04, 0.03]}, "in_the_lower_crystal": {"Ag": 0.0}}}, "structure": {"repeat_in_the_plane_A": [[8.2101, 0.0, 0.0], [0.0, 9.1792, 0.0]], "lower_crystal": {"fills_the_heights_below_A": 3.6, "vectors_A": [[-4.105, 0.0, 0.0], [-2.0525, -4.5896, 0.0], [-2.0525, -1.8358, 0.9179]], "atoms_A": [["Ag", 7.184, 4.59, 6.812]]}, "atoms_between_A": [["Ag", 5.131, 0.916, 4.064], ["Ag", 3.079, 5.508, 4.054], ["Ag", 1.026, 0.913, 4.061], ["Ag", 7.184, 5.508, 4.054], ["Ag", 3.082, 8.259, 4.98], ["Ag", 1.026, 3.669, 4.977], ["Ag", 7.181, 8.259, 4.98], ["Ag", 5.131, 3.668, 4.962], ["Ag", 1.026, 6.428, 5.884], ["Ag", 7.192, 1.829, 5.9], ["Ag", 5.131, 6.426, 5.899], ["Ag", 3.071, 1.829, 5.9], ["Ag", 3.085, 4.588, 6.796], ["Ag", 7.178, 4.588, 6.796], ["Ag", 1.026, 9.166, 6.822], ["Ag", 5.131, -0.01, 6.824], ["Ag", 5.131, 2.743, 7.698], ["Ag", 3.08, 7.339, 7.749], ["Ag", 1.026, 2.751, 7.753], ["Ag", 7.182, 7.339, 7.749], ["Ag", 1.026, 5.52, 8.601], ["Ag", 5.131, 5.526, 8.661], ["Ag", 7.194, 0.906, 8.655], ["Ag", 3.068, 0.906, 8.655], ["Ag", 3.124, 3.672, 9.53], ["Ag", 7.138, 3.671, 9.53], ["Ag", 5.131, 8.253, 9.592], ["Ag", 1.026, 8.24, 9.617], ["Ag", 5.131, 1.861, 10.444], ["Ag", 3.026, 6.445, 10.54], ["Ag", 1.026, 1.778, 10.545], ["Ag", 7.236, 6.445, 10.54], ["Ag", 1.026, 4.457, 11.183], ["Ag", 7.213, 0.008, 11.396], ["Ag", 3.049, 0.008, 11.396], ["Ag", 5.131, 4.684, 11.425], ["Ag", 3.168, 2.87, 12.325], ["Ag", 7.095, 2.869, 12.325], ["Ag", 5.131, 7.37, 12.331], ["Ag", 1.026, 7.857, 12.862], ["Ag", 5.131, 0.827, 13.058], ["Ag", 2.539, 5.47, 13.178], ["Ag", 7.722, 5.47, 13.177], ["Ag", 7.722, 0.88, 14.073], ["Ag", 2.539, 0.88, 14.072], ["Ag", 5.131, 5.416, 14.192], ["Ag", 1.026, 3.268, 14.388], ["Ag", 5.131, 2.78, 14.918], ["Ag", 7.095, 7.459, 14.925], ["Ag", 3.168, 7.46, 14.925], ["Ag", 5.131, 0.094, 15.825], ["Ag", 3.049, 4.598, 15.854], ["Ag", 7.213, 4.598, 15.854], ["Ag", 1.026, 9.047, 16.067], ["Ag", 7.236, 1.856, 16.71], ["Ag", 1.026, 6.368, 16.705], ["Ag", 3.026, 1.856, 16.71], ["Ag", 5.131, 6.451, 16.806], ["Ag", 1.026, 3.65, 17.633], ["Ag", 5.131, 3.664, 17.658], ["Ag", 7.138, 8.261, 17.72], ["Ag", 3.124, 8.261, 17.72], ["Ag", 3.068, 5.496, 18.595], ["Ag", 5.131, 0.937, 18.589], ["Ag", 7.194, 5.496, 18.595], ["Ag", 1.026, 0.931, 18.649], ["Ag", 7.182, 2.75, 19.501], ["Ag", 3.08, 2.75, 19.501], ["Ag", 1.026, 7.34, 19.497], ["Ag", 5.131, 7.332, 19.552], ["Ag", 5.131, 4.58, 20.426], ["Ag", 1.026, 4.577, 20.428], ["Ag", 7.178, -0.001, 20.454], ["Ag", 3.085, -0.001, 20.454], ["Ag", 3.071, 6.418, 21.35], ["Ag", 5.131, 1.836, 21.351], ["Ag", 7.192, 6.418, 21.35], ["Ag", 1.026, 1.839, 21.366], ["Ag", 5.131, 8.257, 22.288], ["Ag", 7.181, 3.67, 22.27], ["Ag", 1.026, 8.258, 22.273], ["Ag", 3.082, 3.67, 22.27], ["Ag", 7.184, 0.919, 23.195], ["Ag", 1.026, 5.503, 23.189], ["Ag", 3.079, 0.919, 23.195], ["Ag", 5.131, 5.506, 23.186]], "upper_crystal": {"fills_the_heights_above_A": 23.65, "vectors_A": [[4.105, 0.0, 0.0], [2.0525, 4.5896, 0.0], [2.0525, 1.8358, 0.9179]], "atoms_A": [["Ag", 1.026, 4.59, 20.437]]}}, "run_times": ["r²SCAN relaxation between two leads, in our DFT code (150 atoms): 157 s on 32 vCPUs (AMD EPYC).", "r²SCAN transmission in our DFT code (214 atoms): 365 s on one H100.", "PBEsol transmission in our DFT code (214 atoms): 363 s on one H100.", "LAK transmission in our DFT code (214 atoms): 441 s on one H100."]}